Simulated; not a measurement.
{"formula": "YScAu4", "space_group": "P4/mmm", "property": "phonon-limited electrical resistivity", "method": {"name": "Harmonic phonons and their coupling to the electrons by linear response in PBEsol, with spin–orbit coupling, and then the Boltzmann equation, whose result our own script scales to the converged plasma energy", "program": "dft", "known_error": "In our tests on 16 heavy metals it gave 0.6 to 1.3 times the measured resistivities, and typically 0.85 times."}, "notes": ["Y and Sc are ordered here on sites with like surroundings, over which a real sample may mix them at random. The resistivity is the ordered model's. Scattering by disorder is left out, and can far outweigh the phonons', so the disordered alloy's may be many times higher.", "The mesh of phonons stands for a supercell 13 Å wide. The electrons' smearing of 0.4 eV, with which the phonons were calculated, can hide a weak charge-density wave. For the sums over the Fermi surface, the phonons and their coupling were interpolated onto a much denser mesh.", "The resistivity that is given without an axis is the inverse of the conductivity's mean over directions, the mean free path is a mean too, and the plasma energy a root mean square.", "In our tests on 19 superconductors, which were without spin–orbit coupling, λ in PBEsol missed the value inferred from experiment by a factor of 1.4 on average.", "It's in PBEsol since we don't run r²SCAN's linear response with spin–orbit coupling."], "caution": "Some of these results are doubtful; see the notes after them.", "structure": {"cell": {"a": 3.634, "c": 8.902}, "sites": [["Y", "1a", 0, 0, 0], ["Sc", "1d", 0.5, 0.5, 0.5], ["Au", "2g", 0, 0, 0.342], ["Au", "2h", 0.5, 0.5, 0.1737]], "relaxed_in": "r²SCAN", "starting_structure": "a calculated one from the Open Quantum Materials Database"}, "values": {"resistivity_300K_microohm_cm": 13, "resistivity_by_axis_300K_microohm_cm": {"a": 12, "c": 15}, "resistivity_rise_300K_percent_per_K": 0.35, "resistivity_77K_microohm_cm": 2.5, "resistivity_of_8nm_wire_along_best_of_three_axes_300K_microohm_cm": 27, "current_weighted_mean_free_path_300K_nm": 14, "drude_lifetime_300K_fs": 21, "electronic_thermal_conductivity_by_wiedemann_franz_300K_W_per_m_K": 57, "plasma_energy_eV": 4.3, "plasma_energy_by_axis_eV": {"a": 4.5, "c": 3.7}, "root_mean_square_fermi_speed_1e6_m_per_s": 0.62, "states_of_both_spins_at_fermi_level_per_eV_per_atom": 0.35, "electron_phonon_coupling_lambda": 0.19, "transport_electron_phonon_coupling": 0.2, "phonon_energy_below_which_half_of_the_transport_coupling_lies_meV": 9.7, "phonon_energy_below_which_half_of_the_resistivity_at_77K_lies_meV": 8.9}, "ground_state": {"method": "r²SCAN", "program": "dft", "energy_above_hull_meV_per_atom": 16, "magnetic_order": "none"}, "notes_on_the_results": {"notes": ["The values aren't for the structure given, but for the one to which it relaxes again in PBEsol without spin–orbit coupling, where its volume is 2.9% smaller.", "In μΩ cm, the resistivity is 1207 times the transport coupling, λ_tr, over the square of the plasma energy in eV, times 0.98 for how fully 300 K excites the phonons, and times 0.99 for the rest: the current favours the states that scatter least, and the bands change within kT of the Fermi level. The rise with temperature and the value at 77 K are by Ziman's formula, which at 77 K lay 10 to 80% above the full Boltzmann equation in our tests.", "The wire is a square one along a, the best of three directions at right angles, whose walls scatter every electron diffusely. Wires in other directions may differ: in our two tests on cubic metals, they gave up to 7% more in NiAl, and about twice as much in ReO₃.", "The mean free path isn't scaled to the converged plasma energy, and its convergence with the mesh for the Fermi surface wasn't checked. With an eighth of the points on the mesh for the Fermi surface, the resistivity comes out within 1%, and the wire's differs by 1%. The full mesh's density of states is within 3% of the converged one. The phonons' own mesh wasn't refined. At q = (0, 0, 0.5), q = (0.5, 0, 0.5) and q = (0.5, 0.5, 0.5) in the reciprocal axes of the cell that is given, where a distortion would double the primitive cell, the phonons are merely interpolated, so an instability there could be missed."]}, "run_times": {"this_property": ["PBEsol single point, 2 runs (6 atoms): 3 s (100 k-points) and 5 s (768 k-points) on 4 vCPUs (AMD EPYC).", "PBEsol relaxation (6 atoms, 300 k-points, 5 steps): 9 s on 4 vCPUs (AMD EPYC).", "PBEsol+SOC DFPT electron–phonon coupling with its ground state, Boltzmann resistivity and Eliashberg equations (6 atoms, 128 k-points, 16-point q-mesh, 3,456-point fine k- and q-mesh): 57 min on 60 vCPUs (Intel Xeon).", "Together these used 57 vCPU-hours."]}}